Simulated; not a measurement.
{"formula": "Hf3NbZn8", "space_group": "R3m", "property": "relaxed structure and formation energy", "method": {"name": "r²SCAN", "program": "dft", "known_error": "On alloys and other crystals with few anions or none in our tests, it missed measured formation enthalpies by 0.05 eV per atom and volumes by 1.5% on average. Its competing phases and elements may have used any of our builds. Put on one zero, their energies agreed within 0.13 meV per atom in nine of ten, but about one magnetic run in fifty ended in another state."}, "notes": ["A learned potential took the relaxation's first steps, and DFT finished it. No distortion of lower symmetry was looked for, except any that an order of spins or orbitals brings, so the crystal may be unstable against one.", "The values with spin–orbit coupling rest on a further run, with no atom moved and the spins started along c. All the others leave it out.", "The hull is built from a list of measured and predicted phases of these elements, in the same method. Most of those were relaxed by a learned potential and then loosely by DFT, which in a few left the potential's cell as it was.", "In our tests the cohesive energies of 22 transition metals missed by 0.4 eV per atom on average, and a compound carries its elements' errors in proportion.", "The states at the Fermi level are averaged over about 0.1 eV.", "A label such as Hf1 counts that element's sites, in the structure's order.", "The formation energy is relative to hcp Hf, bcc Nb and hcp Zn.", "Our list of phases has no other structure of this formula, so none was compared.", "r²SCAN can give a metal moments that are too large, or that the real one lacks, and can choose the wrong order."], "values": {"formation_energy_eV_per_atom": -0.265, "energy_above_hull_meV_per_atom": 9, "cohesive_energy_eV_per_atom": 3.37, "band_gap_eV": 0.0, "states_at_fermi_level_per_eV_per_atom": 0.48, "unenhanced_sommerfeld_coefficient_mJ_per_K2_per_mol_of_atoms": 1.14, "density_g_per_cm3": 10.11, "volume_Å3_per_atom": 15.76, "magnetic_order": "antiferromagnetic", "kind_of_order_is_decided_in_this_method": true, "net_moment_μB_per_formula_unit": 0.0, "formation_energy_with_spin_orbit_eV_per_atom": -0.264, "band_gap_with_spin_orbit_eV": 0.0, "states_at_fermi_level_with_spin_orbit_per_eV_per_atom": 0.49, "dimensions_of_bonding": 3, "is_polar": true, "nearest_neighbours_Å": {"Zn–Zn": 2.54, "Hf–Zn": 2.95, "Nb–Zn": 2.95}, "neighbours": {"Hf1": "12 Zn (3 at 2.95, 3 at 2.99 and 6 at 3.01 Å), 3 Nb at 3.10 Å and 1 Hf at 3.18 Å", "Hf2": "12 Zn (9 at 3.00 and 3 at 3.03 Å) and 4 Hf (3 at 3.15 and 1 at 3.18 Å)", "Hf3": "12 Zn (6 at 2.98, 3 at 3.00 and 3 at 3.06 Å), 1 Nb at 3.14 Å and 3 Hf at 3.15 Å", "Nb": "12 Zn (3 at 2.95, 3 at 2.99 and 6 at 3.01 Å) and 4 Hf (3 at 3.10 and 1 at 3.14 Å)", "Zn1": "6 Zn (3 at 2.54 and 3 at 2.56 Å), 3 Nb at 2.99 Å and 3 Hf at 2.99 Å [icosahedron]", "Zn2": "6 Zn at 2.57 Å and 6 Hf at 3.00 Å [icosahedron]", "Zn3": "6 Zn (2 at 2.54, 3 at 2.56 and 1 at 2.57 Å), 1 Nb at 2.95 Å and 5 Hf (2 at 3.00, 2 at 3.01 and 1 at 3.06 Å) [icosahedron]", "Zn4": "6 Zn (1 at 2.54, 4 at 2.55 and 1 at 2.57 Å), 4 Hf (1 at 2.95, 2 at 2.98 and 1 at 3.03 Å) and 2 Nb at 3.01 Å [icosahedron]"}, "lowest_mixture_of_other_formulas": [{"formula": "HfZn2", "space_group": "Fd-3m", "share_of_atoms": 0.75, "formation_energy_eV_per_atom": -0.288, "structure_is_from": "the Materials Project"}, {"formula": "NbZn2", "space_group": "P6_3/mmc", "share_of_atoms": 0.25, "formation_energy_eV_per_atom": -0.232, "structure_is_from": "the Materials Project"}], "energy_above_that_mixture_meV_per_atom": 9}, "structure": {"cell": {"a": 5.105, "c": 25.142}, "sites": [["Hf", "3a", 0, 0, 0], ["Hf", "3a", 0, 0, 0.1263], ["Hf", "3a", 0, 0, 0.5038], ["Nb", "3a", 0, 0, 0.6285], ["Zn", "3a", 0, 0, 0.3141], ["Zn", "3a", 0, 0, 0.8146], ["Zn", "9b", 0.1674, 0.8326, 0.3972], ["Zn", "9b", 0.1666, 0.8334, 0.8984]], "relaxed_in": "r²SCAN", "before_relaxation": {"source": "a calculated one, made by putting other elements into a structure from the Materials Project or the Crystallography Open Database and relaxing it with the learned potential PET-OMat", "space_group": "R3m", "cell": {"a": 5.159, "c": 25.257}, "sites": [["Hf", "3a", 0, 0, 0], ["Hf", "3a", 0, 0, 0.1262], ["Hf", "3a", 0, 0, 0.5044], ["Nb", "3a", 0, 0, 0.6272], ["Zn", "3a", 0, 0, 0.3141], ["Zn", "3a", 0, 0, 0.8145], ["Zn", "9b", 0.1674, 0.8326, 0.397], ["Zn", "9b", 0.1667, 0.8333, 0.8986]]}}, "run_times": {"relaxation_and_ground_state": ["The learned potential PET-MAD, first guess at the structure, which DFT may not use (12 atoms): 13 s on 4 vCPUs (Intel Xeon).", "r²SCAN single point, 7 runs (12 atoms): from 17 s (49 k-points, spin-polarised) to 64 s (196 k-points, spin-polarised, light settings) on 4 vCPUs (AMD EPYC), summing to 4.3 min.", "r²SCAN single point, 17 runs (spin-polarised): from 18 s (24 atoms, 98 k-points, light settings) to 2.1 min (48 atoms, 64 k-points, light settings) on 16 vCPUs (AMD EPYC), summing to 14 min.", "r²SCAN relaxation, 3 runs (spin-polarised): from 37 s (12 atoms, 242 k-points, 6 steps) to 39 s (24 atoms, 121 k-points, 5 steps) on 16 vCPUs (AMD EPYC), summing to 1.9 min.", "r²SCAN single point with band energies (24 atoms, 256 k-points, bands at 88 k-points, spin-polarised): 1.7 min on 16 vCPUs (AMD EPYC).", "r²SCAN single point with density of states (24 atoms, 64 k-points, 512-point k-mesh for the density of states, spin-polarised): 41 s on 16 vCPUs (AMD EPYC).", "r²SCAN+SOC single point with density of states (24 atoms, 64 k-points, 512-point k-mesh for the density of states): 1.8 min on 16 vCPUs (AMD EPYC).", "Together these used 5.8 vCPU-hours."]}}